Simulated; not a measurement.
{"formula": "CaLa2Cu4Si4", "space_group": "Immm", "property": "orbital make-up of the electronic states", "method": {"name": "r²SCAN, with Löwdin's projections of the states", "program": "our DFT code", "known_error": "In our tests on 61 crystals, our DFT code and VASP agreed within 0.05 eV on a centre and 1 point on a share nine times in ten, but another choice of orbitals often changes a share by 10 to 60% of itself, and typically moves a centre by 0.1 eV, or by 0.3 for an early metal's d and 0.7 for a metal's p."}, "notes": ["Our DFT code projects the states on free atoms' orbitals, made orthogonal by Löwdin's method, and our own script averages over energy, so counts and shares are approximate.", "A shell's centre is the mean energy of the middle 80% of its filled states, over all its element's atoms, and its marks are the means around their 10% and 90% points. Its count includes its share of the bonds, so a formally empty shell has one too.", "Energies are from the Fermi level, and states are counted down to −12 eV, or −17 for La 5d and Si 3p. A shell may have gaps between its marks, so its centre is a mean and needn't be a level. Weight in a distant band can pull a mark far out, and the centre too.", "Densities of states are of both spins, and are converged to about 5%, except beside narrow peaks and in dips. Those at the Fermi level are averaged over about 0.1 eV, so beside a steep edge they take in its tail.", "The rest of the states lies in shells that aren't named, such as most elements' outer s, or in no orbital, as between the atoms. Most metals' empty p shells aren't projected on, so their neighbours' counts and shares take in part of that weight.", "The empty d shell of Ca is projected on for the shares, and not for the counts.", "The d shells of Ca and La are wide enough to take in part of the neighbours' states, so their weight in the filled states and at the Fermi level can be too high.", "The f shell of La is empty in the free atom, so its count is mixed in from other states, and its weight in the filled states and at the Fermi level depends much on the projection."], "values": {"filled_shells": {"La 5d": {"electrons_per_atom": 2.4, "centre_eV": -2.46, "lower_mark_eV": -7.2, "upper_mark_eV": -0.3}, "La 4f": {"electrons_per_atom": 0.2, "centre_eV": -1.88, "lower_mark_eV": -4.9, "upper_mark_eV": -0.2}, "Cu 3d": {"electrons_per_atom": 9.7, "centre_eV": -3.38, "lower_mark_eV": -4.2, "upper_mark_eV": -2.4}, "Si 3p": {"electrons_per_atom": 3.4, "centre_eV": -2.61, "lower_mark_eV": -5.7, "upper_mark_eV": -0.6}}, "states_at_the_fermi_level_per_eV_per_atom": 0.4, "mean_states_per_eV_per_atom_in_ranges_from_the_fermi_level": {"−1.5 to 0 eV": 0.58, "−0.3 to 0 eV": 0.48, "0 to 0.3 eV": 0.35, "0 to 1.5 eV": 0.33}, "shares_at_the_fermi_level_percent": {"Si 3p": 37, "La 5d": 28, "Cu 3d": 10, "Ca 3d": 9, "La 4f": 3, "the rest": 13}, "states_at_the_fermi_level_per_eV_per_atom_of_its_element": {"Ca 3d": 0.4, "La 5d": 0.62, "La 4f": 0.076, "Cu 3d": 0.11, "Si 3p": 0.4}}, "structure": {"cell": {"a": 4.144, "b": 4.237, "c": 23.854}, "sites": [["Ca", "2a", 0, 0, 0], ["La", "4j", 0.5, 0, 0.1512], ["Cu", "4i", 0, 0, 0.2497], ["Cu", "4j", 0.5, 0, 0.4038], ["Si", "4i", 0, 0, 0.4504], ["Si", "4j", 0.5, 0, 0.3027]], "relaxed_in": "r²SCAN", "starting_structure": "a calculated one from the Open Quantum Materials Database"}, "ground_state": {"method": "r²SCAN", "program": "our DFT code", "energy_above_hull_meV_per_atom": 11, "magnetic_order": "none"}, "notes_on_the_results": {"notes": ["Within 1.5 eV of the Fermi level the density of states, per eV and atom and averaged over about 0.1 eV, is highest (0.74) at −0.75 eV. Within 1.5 eV of the Fermi level it is lowest (0.24) at +1.30 eV."]}, "run_times": {"this_property": ["Our DFT code, r²SCAN single point with density of states, 2 runs (11 atoms, 9×9×9 k-mesh, 16×16×16 k-mesh for the density of states): 63 to 68 s each on 16 vCPUs (AMD EPYC).", "Of these, the runs added for the analysis of the shells (methods run: r²SCAN) used 17 vCPU-minutes.", "Of these, the runs added for the analysis of the Fermi level (methods run: r²SCAN) used 18 vCPU-minutes.", "A calculation may also rest on runs that weren't added for it."]}}